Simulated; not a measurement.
{"formula": "YRh2Si", "space_group": "Cmcm", "property": "relaxed structure and formation energy", "method": {"name": "r²SCAN", "program": "dft", "known_error": "On alloys and other crystals with few anions or none in our tests, it missed measured formation enthalpies by 0.05 eV per atom and volumes by 1.5% on average. Its competing phases and elements may have used any of our builds. Put on one zero, their energies agreed within 0.13 meV per atom in nine of ten, but about one magnetic run in fifty ended in another state."}, "notes": ["A learned potential took the relaxation's first steps, and DFT finished it. No distortion of lower symmetry was looked for, except any that an order of spins or orbitals brings, so the crystal may be unstable against one.", "The hull is built from a list of measured and predicted phases of these elements, in the same method. Most of those were relaxed by a learned potential and then loosely by DFT, which in a few left the potential's cell as it was.", "In our tests the cohesive energies of 22 transition metals missed by 0.4 eV per atom on average, and a compound carries its elements' errors in proportion.", "The states at the Fermi level are averaged over about 0.1 eV.", "A label such as Rh1 counts that element's sites, in the structure's order.", "The formation energy is relative to hcp Y (ferromagnetic in r²SCAN, unlike the real metal; the moments lower that metal by about 40 meV per Y atom), fcc Rh and diamond Si."], "values": {"formation_energy_eV_per_atom": -1.097, "energy_above_hull_meV_per_atom": 0, "cohesive_energy_eV_per_atom": 6.01, "band_gap_eV": 0.0, "states_at_fermi_level_per_eV_per_atom": 0.4, "unenhanced_sommerfeld_coefficient_mJ_per_K2_per_mol_of_atoms": 0.94, "density_g_per_cm3": 7.64, "volume_Å3_per_atom": 17.54, "magnetic_order": "none", "dimensions_of_bonding": 3, "is_polar": false, "nearest_neighbours_Å": {"Rh–Si": 2.3, "Y–Rh": 2.98}, "neighbours": {"Y": "10 Rh at 2.98 to 3.33 Å and 4 Si at 3.16 Å", "Rh1": "1 Si at 2.30 Å, 2 Rh at 2.56 Å and 6 Y (4 at 2.98 and 2 at 3.19 Å)", "Rh2": "4 Si (2 at 2.36 and 2 at 2.38 Å), 4 Rh at 2.84 Å and 4 Y (2 at 3.31 and 2 at 3.33 Å)", "Si": "5 Rh (1 at 2.30, 2 at 2.36 and 2 at 2.38 Å) and 4 Y at 3.16 Å"}, "shortest_distances_of_other_pairs_Å": {"Si–Si": 3.81, "Y–Y": 3.96}, "lowest_mixture_of_other_formulas": [{"formula": "Y3Rh5Si2", "space_group": "P4/mbm", "share_of_atoms": 0.625, "formation_energy_eV_per_atom": -1.036, "structure_is_from": "Alexandria"}, {"formula": "YRh3Si2", "space_group": "Imma", "share_of_atoms": 0.375, "formation_energy_eV_per_atom": -1.132, "structure_is_from": "the Materials Project"}], "energy_above_that_mixture_meV_per_atom": -25}, "structure": {"cell": {"a": 3.986, "b": 17.412, "c": 4.044}, "sites": [["Y", "4c", 0, 0.0979, 0.25], ["Rh", "4c", 0, 0.455, 0.25], ["Rh", "4c", 0, 0.7498, 0.25], ["Si", "4c", 0, 0.3228, 0.25]], "relaxed_in": "r²SCAN", "before_relaxation": {"source": "a guess, made by putting other elements into another crystal's structure, and relaxing or resizing it with learned potentials", "space_group": "Cmcm", "cell": {"a": 3.976, "b": 17.402, "c": 4.061}, "sites": [["Y", "4c", 0, 0.0975, 0.25], ["Rh", "4c", 0, 0.4547, 0.25], ["Rh", "4c", 0, 0.7489, 0.25], ["Si", "4c", 0, 0.3223, 0.25]]}}, "notes_on_the_results": {"notes": ["Another structure of this formula, one from the Materials Project in space group P6_3/mmc, lies 21 meV per atom above the crystal.", "The relaxed crystal is itself among the listed phases, one built by analogy with a form of CeRh₂Si.", "No lower state came from starting with parallel or opposed spins."]}, "run_times": {"relaxation_and_ground_state": ["The learned potential PET-MAD, first guess at the structure, which DFT may not use (8 atoms): 10 s on 4 vCPUs (AMD EPYC).", "r²SCAN single point, 9 runs (8 atoms): from 8 s (240 k-points, light settings) to 25 s (630 k-points) on 4 vCPUs (AMD EPYC), summing to 2.0 min.", "r²SCAN single point, 4 runs (16 atoms, spin-polarised, light settings): from 11 s (140 k-points) to 21 s (144 k-points) on 16 vCPUs (AMD EPYC), summing to 58 s.", "r²SCAN relaxation (8 atoms, 320 k-points, 4 steps): 9 s on 16 vCPUs (AMD EPYC).", "r²SCAN single point with band energies (8 atoms, 360 k-points, bands at 281 k-points): 8 s on 16 vCPUs (AMD EPYC).", "Together these used 29 vCPU-minutes."]}}